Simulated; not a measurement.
{"formula": "Y3Ni4B4N3", "space_group": "I4/mmm", "property": "orbital make-up of the electronic states", "method": {"name": "r²SCAN, with Löwdin's projections of the states", "program": "our DFT code", "known_error": "In our tests on 61 crystals, our DFT code and VASP agreed within 0.05 eV on a centre and 1 point on a share nine times in ten, but another choice of orbitals often changes a share by 10 to 60% of itself, and typically moves a centre by 0.1 eV, or by 0.3 for an early metal's d and 0.7 for a metal's p."}, "notes": ["Our DFT code projects the states on free atoms' orbitals, made orthogonal by Löwdin's method, and our own script averages over energy, so counts and shares are approximate.", "A shell's centre is the mean energy of the middle 80% of its filled states, over all its element's atoms, and its marks are the means around their 10% and 90% points. Its count includes its share of the bonds, so a formally empty shell has one too.", "What a shell has below the lowest energy that is counted, as in the 2s bands of N, O and F, is left out, so its count can be short.", "Energies are from the Fermi level, and states are counted down to −12 eV. A shell may have gaps between its marks, so its centre is a mean and needn't be a level. Weight in a distant band can pull a mark far out, and the centre too.", "Densities of states are of both spins, and are converged to about 5%, except beside narrow peaks and in dips. Those at the Fermi level are averaged over about 0.1 eV, so beside a steep edge they take in its tail.", "The rest of the states lies in shells that aren't named, such as most elements' outer s, or in no orbital, as between the atoms. Most metals' empty p shells aren't projected on, so their neighbours' counts and shares take in part of that weight.", "The d shell of Y is wide enough to take in part of the neighbours' states, so its weight in the filled states and at the Fermi level can be too high."], "structure": {"cell": {"a": 3.473, "c": 25.451}, "sites": [["Y", "2a", 0, 0, 0], ["Y", "4e", 0, 0, 0.2999], ["Ni", "8g", 0, 0.5, 0.1021], ["B", "4e", 0, 0, 0.1498], ["B", "4e", 0, 0, 0.4431], ["N", "2b", 0, 0, 0.5], ["N", "4e", 0, 0, 0.2073]], "relaxed_in": "r²SCAN", "starting_structure": "a calculated one from the Open Quantum Materials Database"}, "values": {"filled_shells": {"Y 4d": {"electrons_per_atom": 1.7, "centre_eV": -3.9, "lower_mark_eV": -7.8, "upper_mark_eV": -0.5}, "Ni 3d": {"electrons_per_atom": 8.7, "centre_eV": -2.56, "lower_mark_eV": -4.5, "upper_mark_eV": -1.3}, "B 2p": {"electrons_per_atom": 2.3, "centre_eV": -4.81, "lower_mark_eV": -7.6, "upper_mark_eV": -1.3}, "N 2p": {"electrons_per_atom": 4.1, "centre_eV": -5.38, "lower_mark_eV": -9.1, "upper_mark_eV": -2.3}}, "states_at_the_fermi_level_per_eV_per_atom": 0.38, "mean_states_per_eV_per_atom_in_ranges_from_the_fermi_level": {"−1.5 to 0 eV": 0.36, "−0.3 to 0 eV": 0.39, "0 to 0.3 eV": 0.38, "0 to 1.5 eV": 0.31}, "shares_at_the_fermi_level_percent": {"Ni 3d": 43, "Y 4d": 24, "B 2p": 17, "N 2p": 5, "the rest": 10}, "states_at_the_fermi_level_per_eV_per_atom_of_its_element": {"Y 4d": 0.43, "Ni 3d": 0.58, "B 2p": 0.22, "N 2p": 0.093}}, "ground_state": {"method": "r²SCAN", "program": "our DFT code", "energy_above_hull_meV_per_atom": 27, "magnetic_order": "none"}, "notes_on_the_results": {"notes": ["Within 1.5 eV of the Fermi level the density of states, per eV and atom and averaged over about 0.1 eV, is highest (0.84) at the lower end of that range. Within 1.5 eV of the Fermi level it is lowest (0.14) at −0.75 eV."]}, "run_times": {"this_property": ["Our DFT code, r²SCAN single point with density of states (14 atoms, 10×10×10 k-mesh, 19×19×19 k-mesh for the density of states): 38 s on 16 vCPUs (AMD EPYC)."]}}